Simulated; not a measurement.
{"formula": "LaScRu", "space_group": "P4/nmm", "property": "Bader charges", "method": {"name": "r²SCAN, with Bader's analysis of the density", "program": "our DFT code", "known_error": "In our tests on over 100 crystals, our DFT code's and VASP's mean charges of an element differed by 0.01 e in the median, and by about 0.3 e at most, in perchlorates, where our DFT code's match a calculation with all the electrons."}, "notes": ["A Bader charge is not an oxidation state: in a salt it's usually smaller, and in an alloy it also counts how the atoms share the space.", "Our own script averages the atoms' charges, and gives any maximum of the density on a bond between two like atoms of a non-metal or metalloid to those atoms.", "Electrons between the atoms, as in an electride, count as an atom's unless the density has a maximum there."], "structure": {"origin_choice": 2, "cell": {"a": 4.679, "c": 6.42}, "sites": [["La", "2c", 0.25, 0.25, 0.3858], ["Sc", "2a", 0.75, 0.25, 0], ["Ru", "2c", 0.25, 0.25, 0.7638]], "relaxed_in": "r²SCAN", "starting_structure": "a calculated one from the Alexandria database"}, "values": {"mean_charges_e": {"La": 0.96, "Sc": 1.36, "Ru": -2.31}, "mean_basin_volumes_Å3": {"La": 24.8, "Sc": 12.6, "Ru": 32.9}}, "ground_state": {"method": "r²SCAN", "program": "our DFT code", "energy_above_hull_meV_per_atom": 48, "magnetic_order": "none"}, "run_times": {"this_property": ["Our DFT code, r²SCAN single point with Bader charges (6 atoms, 640 k-points): 18 s on 4 vCPUs (AMD EPYC)."]}}